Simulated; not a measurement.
{"property": "segregation of a dopant, solute or vacancy to a planar fault", "host": "Ru", "host_structure": "fcc", "fault": "coherent twin boundary on (1 1 1)", "guest": "Hf on a site of Ru", "series": ["Guests on sites of Ru at the coherent twin boundary on (1 1 1) in fcc Ru"], "definition": "A segregation energy is that of the cell with the guest at a site, less that with it at the reference, 8.7 Å from the fault's middle. A negative one means that the fault binds the guest.", "method": "r²SCAN, with plane waves and PAW, in a fixed periodic cell of 192 sites, in which the faults lie 17 Å apart and the guest 9.3 Å from its images. The learned potential PET-MAD, which knows no charge, relaxed 15 starts, with the guest or its neighbours pushed off each site. r²SCAN relaxed every atom, from each ideal site, keeping each start's symmetry. The plane waves faded out smoothly about a cutoff of 450 eV, with Gaussian smearing of 0.2 eV, and energies are taken to zero width. It was relaxed on 4×4×1 k-points, and its energy is on 7×7×2. The DFT code's search for lower electronic states ran on each final structure, on the coarser mesh, and included magnetic ones. PBEsol and RPBE repeated the main sites as single points on r²SCAN's structures, at 360 and 360 eV. The structures were scaled by 0.996 for PBEsol and 1.012 for RPBE, which brings the pure host to that functional's own volume. There is no spin–orbit coupling, and no vibration or temperature. Neighbours are listed out to 3.27 Å, or to 1.22 times the nearest one's distance if that is more.", "known_errors": "No segregation energy has been checked directly. The changes that they imply in an intrinsic fault's energy missed their check against four measured alloys of Cu and Ag, with 5 to 10% of solute: all fell, as measured, but the median error was 75% (8 mJ/m²), and the three of Cu fell too far. Wider or longer cells, or denser k-meshes, moved the energies of ten substitutional solutes in nonmagnetic elemental metals by 0.005 eV (5%) on average, and at most by 0.02. Larger cells weren't tried in compounds. A search with three times the starts and no symmetry changed one of 13 cases drawn at random, none of them an interstitial, by over 0.01 eV. That was Ni in TiN, by 0.06, which can leave its site in several directions. A metal's expansion is an estimate, corrected by the finer mesh's stress and a guessed stiffness, and can differ by 0.05 Å from its relaxed structure's.", "segregation_energy_on_the_site_nearest_the_fault's_middle_eV": {"r2SCAN": 0.254, "PBEsol": 0.24, "RPBE": 0.246}, "agreement": "The methods agree on the sign. They span 0.014, or 6% of their mean size.", "lowest_site_near_the_fault": {"height_ang": -4.36, "segregation_energy_eV": {"r2SCAN": -0.093, "PBEsol": -0.092, "RPBE": -0.083}}, "sites": [{"height_ang": 0.0, "segregation_energy_eV": {"r2SCAN": 0.254, "PBEsol": 0.24, "RPBE": 0.246}, "r2SCAN": {"without_the_guest": {"stacking": "hexagonal", "neighbours_ang": "6 Ru at 2.638, 6 Ru at 2.677", "bader_charge_e": 0.01}, "neighbours_ang": "6 Ru at 2.714, 6 Ru at 2.743", "move_off_the_site_ang": 0.0, "bader_charge_e": 1.62, "segregation_on_the_coarser_mesh_eV": 0.255}}, {"height_ang": -2.14, "segregation_energy_eV": {"r2SCAN": 0.073, "PBEsol": 0.061, "RPBE": 0.075}, "r2SCAN": {"without_the_guest": {"stacking": "cubic", "neighbours_ang": "3 Ru at 2.638, 6 Ru at 2.677, 3 Ru at 2.709", "bader_charge_e": 0.0}, "neighbours_ang": "3 Ru at 2.735, 9 Ru at 2.752", "move_off_the_site_ang": 0.06, "bader_charge_e": 1.62, "segregation_on_the_coarser_mesh_eV": 0.08}}, {"height_ang": -4.36, "segregation_energy_eV": {"r2SCAN": -0.093, "PBEsol": -0.092, "RPBE": -0.083}, "r2SCAN": {"without_the_guest": {"stacking": "cubic", "neighbours_ang": "3 Ru at 2.661, 6 Ru at 2.677, 3 Ru at 2.709", "bader_charge_e": -0.01}, "neighbours_ang": "6 Ru at 2.747, 3 Ru at 2.762, 3 Ru at 2.791", "move_off_the_site_ang": 0.01, "bader_charge_e": 1.63, "segregation_on_the_coarser_mesh_eV": -0.106}}, {"height_ang": -6.53, "segregation_energy_eV": {"r2SCAN": 0.023}, "r2SCAN": {"without_the_guest": {"stacking": "cubic", "neighbours_ang": "3 Ru at 2.661, 6 Ru at 2.677, 3 Ru at 2.682", "bader_charge_e": 0.01}, "neighbours_ang": "6 Ru at 2.749, 3 Ru at 2.759, 3 Ru at 2.771", "move_off_the_site_ang": 0.0, "bader_charge_e": 1.63, "segregation_on_the_coarser_mesh_eV": 0.019}}, {"height_ang": -8.72, "role": "the reference", "stands_at_eV": 0.0, "r2SCAN": {"without_the_guest": {"stacking": "cubic", "neighbours_ang": "6 Ru at 2.677, 6 Ru at 2.682", "bader_charge_e": 0.0}, "neighbours_ang": "6 Ru at 2.751, 6 Ru at 2.770", "move_off_the_site_ang": 0.0, "bader_charge_e": 1.63}}], "change_in_the_fault's_energy_for_each_percent_of_those_sites_mJ_per_m2": {"about": "It's an estimate for dilute guests spread at random, with no segregation. One part sums the energies on the 5 atomic planes of Ru nearest the fault, and is uncertain by about 3.0, from the reference alone. The other is from the fault's own stress, as each per cent changes the lattice by +0.171%, taken as alike along all axes.", "r2SCAN": -1.0, "its_parts": {"from_the_sites": 5.5, "from_the_lattice": -6.6}}, "relaxation_volume_at_the_reference_from_the_cell's_pressure_r2SCAN_ang3": 6.9, "clean_fault_r2SCAN": {"energy_mJ_per_m2": -252, "expansion_along_the_normal_ang": -0.04, "volume_for_each_site_ang3": 13.53}, "perfect_crystal_r2SCAN": {"space_group": "Fm-3m (225)", "unstrained_cell_to_which_the_indices_refer": {"a_ang": 3.786, "b_ang": 3.786, "c_ang": 3.786, "alpha": 90.0, "beta": 90.0, "gamma": 90.0}, "bulk_modulus_at_fixed_shape_and_sites_GPa": 332}, "structures_r2SCAN": {"about": "The atoms are those nearest the guest, in Å from it, with z along the fault's normal.", "cell_ang": [[8.031, -4.636, 0.0], [0.0, 9.273, 0.0], [0.0, 0.0, 34.883]], "at_a_height_of_0.0_ang": ["Hf 0.000 0.000 0.000", "Ru 1.352 2.353 0.000", "Ru 2.714 -0.006 0.000", "Ru -1.362 -2.347 0.000", "Ru 1.362 -2.347 0.000", "Ru -2.714 -0.006 0.000", "Ru -1.352 2.353 0.000", "Ru -1.392 0.804 -2.223", "Ru -1.392 0.804 2.223", "Ru 0.000 -1.607 -2.223", "Ru 0.000 -1.607 2.223", "Ru 1.392 0.804 -2.223", "Ru 1.392 0.804 2.223", "Ru -2.662 -1.537 -2.133", "Ru -2.662 -1.537 2.133", "Ru 2.662 -1.537 -2.133", "Ru 2.662 -1.537 2.133", "Ru 0.000 3.073 -2.133", "Ru 0.000 3.073 2.133", "Ru 4.015 0.785 -2.145", "Ru 4.015 0.785 2.145", "Ru -2.687 3.085 -2.145", "Ru -2.687 3.085 2.145", "Ru -1.328 -3.869 -2.145", "Ru -1.328 -3.869 2.145", "Ru 1.328 -3.869 -2.145", "Ru 1.328 -3.869 2.145", "Ru 2.687 3.085 -2.145", "Ru 2.687 3.085 2.145", "Ru -4.015 0.785 -2.145"], "at_the_reference": ["Hf 0.000 0.000 0.000", "Ru 1.375 2.382 0.000", "Ru 2.751 0.000 0.000", "Ru -1.375 -2.382 0.000", "Ru 1.375 -2.382 0.000", "Ru -2.751 0.000 0.000", "Ru -1.375 2.382 0.000", "Ru 1.379 0.796 -2.267", "Ru -1.379 -0.796 2.267", "Ru 1.379 -0.796 2.267", "Ru 0.000 -1.592 -2.267", "Ru 0.000 1.592 2.267", "Ru -1.379 0.796 -2.267", "Ru 2.652 1.531 2.177", "Ru -2.652 -1.531 -2.177", "Ru 0.000 -3.063 2.177", "Ru 2.652 -1.531 -2.177", "Ru -2.652 1.531 2.177", "Ru 0.000 3.063 -2.177", "Ru 4.015 2.318 0.000", "Ru 0.000 4.636 0.000", "Ru 4.015 -2.318 0.000", "Ru 1.333 0.770 4.375", "Ru -4.007 -0.782 2.202", "Ru 2.681 3.079 -2.202", "Ru -2.681 -3.079 2.202", "Ru 4.007 0.782 -2.202", "Ru -1.333 -0.770 -4.375", "Ru -1.326 -3.861 -2.202", "Ru 0.000 -1.539 4.375"]}, "run_times": ["r²SCAN relaxation of the perfect crystal, in the DFT code (1 atoms): 14 s on 8 vCPUs (AMD EPYC).", "r²SCAN relaxation of a fault, with single points of it and of the perfect crystal, in the DFT code (16 atoms): 452 s on 16 vCPUs (AMD EPYC).", "a search of a guest's sites and forms on the learned potential PET-MAD (192 atoms): 64 s on 16 vCPUs (Intel Xeon).", "r²SCAN runs of the wide cell without a guest, in the DFT code, 2 runs (192 atoms): 198 to 582 s each on 16 vCPUs (AMD EPYC, Intel Xeon).", "r²SCAN relaxation and single point of a guest at one site, in the DFT code, 5 runs (192 atoms): 1,155 to 4,399 s each on 32 vCPUs (AMD EPYC, Intel Xeon).", "PBEsol search for the perfect crystal's volume, in the DFT code (1 atoms): 8 s on 8 vCPUs (AMD EPYC).", "PBEsol single points on r²SCAN's structures, in the DFT code, 4 runs (192 atoms): 897 to 2,575 s each on 16 vCPUs (Intel Xeon 6975P-C).", "RPBE search for the perfect crystal's volume, in the DFT code (1 atoms): 7 s on 8 vCPUs (AMD EPYC).", "RPBE single points on r²SCAN's structures, in the DFT code, 4 runs (192 atoms): 770 to 4,530 s each on 16 vCPUs (AMD EPYC, Intel Xeon, Intel Xeon 6975P-C)."]}